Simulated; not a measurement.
{"formula": "YAg6Ga2", "space_group": "P4/mmm", "property": "electric field gradients and quadrupole couplings", "method": {"name": "r²SCAN", "program": "dft", "known_error": "In our tests on 74 crystals, 83 quadrupole couplings of various elements lay typically 10% from the measured ones, and within 25% four times in five, though small ones can be far off."}, "notes": ["The gradients are for atoms at rest. Vzz is the tensor's principal value of largest size. A coupling is the size of eQVzz/h, for the isotope's tabulated quadrupole moment Q (Stone, IAEA, INDC(NDS)-0833, 2021). A site's number counts its element's sites in the structure's order."], "caution": "Some of these results are doubtful; see the notes after them.", "structure": {"cell": {"a": 4.186, "c": 9.532}, "sites": [["Y", "1a", 0, 0, 0], ["Ag", "1b", 0, 0, 0.5], ["Ag", "1d", 0.5, 0.5, 0.5], ["Ag", "4i", 0, 0.5, 0.2888], ["Ga", "2h", 0.5, 0.5, 0.1252]], "relaxed_in": "r²SCAN", "starting_structure": "a calculated one from the Alexandria database"}, "values": {"sites": {"Y": {"Vzz_1e21_V_per_m2": 4.28, "asymmetry": 0.0}, "Ag1": {"Vzz_1e21_V_per_m2": 1.75, "asymmetry": 0.0}, "Ag2": {"Vzz_1e21_V_per_m2": 1.45, "asymmetry": 0.0}, "Ag3": {"Vzz_1e21_V_per_m2": 2.67, "asymmetry": 0.04}, "Ga": {"Vzz_1e21_V_per_m2": 0.73, "asymmetry": 0.0, "Vzz_axis": "along c (towards a neighbouring Ga)", "isotope": "69Ga", "quadrupole_coupling_size_MHz": 3.01, "highest_NQR_line_MHz": 1.51}}}, "ground_state": {"method": "r²SCAN", "program": "dft", "energy_above_hull_meV_per_atom": 53, "magnetic_order": "none"}, "notes_on_the_results": {"notes": ["At Ga, a coarser mesh of k-points changes the gradient by 16%.", "By Löwdin's projections, Ga's p orbital along the axis of Vzz holds 0.87 electrons, and the two across it 0.94 each on average. These counts move charge from anions to cations, so they compare only between sites with like neighbours, and to about 0.03 electron. In our tests an imbalance of under 0.2 electron followed the gradient poorly.", "At Y, Ag1, Ag2 and Ag3, a coarser mesh of k-points may change the gradient by up to a quarter, or by 0.04 × 10²¹ V/m² where it is small."]}, "run_times": {"this_property": ["r²SCAN single point with electric field gradients (9 atoms, 2,352 k-points): 16 s on 16 vCPUs (AMD EPYC).", "r²SCAN single point with electric field gradients (9 atoms, 1,152 k-points): 31 s on 4 vCPUs (AMD EPYC).", "r²SCAN single point (9 atoms, 576 k-points): 33 s on 4 vCPUs (AMD EPYC).", "Together these used 8.5 vCPU-minutes."]}}